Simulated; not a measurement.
{"formula": "CsP5", "space_group": "Pmc2_1", "property": "relaxed structure and formation energy", "method": {"name": "r²SCAN+rVV10", "program": "dft", "known_error": "On compounds with a large volume per atom in our tests, it missed measured formation enthalpies by 0.06 eV per atom and volumes by 1.7% on average. Its competing phases and elements may have used any of our builds. Put on one zero, their energies agreed within 0.13 meV per atom in nine of ten, but about one magnetic run in fifty ended in another state."}, "notes": ["The hull is built from a list of measured and predicted phases of these elements, in the same method. Most of those were relaxed by a learned potential and then loosely by DFT, which in a few left the potential's cell as it was.", "A label such as Cs1 counts that element's sites, in the structure's order.", "The formation energy is relative to bcc Cs and black P (measured enthalpies usually start from red P or else from white P, which lies higher).", "The gap in r²SCAN+rVV10 is typically 20 to 30% too narrow, by our tests."], "caution": "Some of these results are doubtful; see the notes after them.", "values": {"formation_energy_eV_per_atom": -0.329, "energy_above_hull_meV_per_atom": 0, "cohesive_energy_eV_per_atom": 3.41, "band_gap_eV": 1.62, "gap_is_direct": true, "least_direct_gap_eV": 1.62, "density_g_per_cm3": 2.98, "volume_Å3_per_atom": 26.71, "magnetic_order": "none", "dimensions_of_bonding": 3, "is_polar": true, "nearest_neighbours_Å": {"P–P": 2.14, "Cs–P": 3.46}, "neighbours": {"Cs1 and Cs2": "9 P at 3.46 to 3.94 Å [more P from 4.21 Å]", "P1 and P4": "2 P at 2.14 to 2.19 Å (96 to 106° apart) and 3 Cs at 3.51 to 3.93 Å", "P2, P3 and P6": "3 P at 2.14 to 2.24 Å and 1 Cs at 3.46 to 3.63 Å", "P5": "3 P (1 at 2.19 and 2 at 2.25 Å) and 1 Cs at 3.54 Å", "P7 and P8": "3 P at 2.22 to 2.27 Å and 2 Cs at 3.69 to 3.94 Å"}, "lowest_mixture_of_other_formulas": [{"formula": "Cs3P11", "space_group": "C2/c", "share_of_atoms": 0.636, "formation_energy_eV_per_atom": -0.415, "structure_is_by_analogy": true}, {"formula": "CsP11", "space_group": "P2_1/m", "share_of_atoms": 0.364, "formation_energy_eV_per_atom": -0.174, "structure_is_by_analogy": true}], "energy_above_that_mixture_meV_per_atom": -2}, "structure": {"cell": {"a": 6.565, "b": 7.801, "c": 12.516}, "sites": [["Cs", "2a", 0, -0.0001, 0], ["Cs", "2b", 0.5, 0.1655, 0.337], ["P", "2a", 0, 0.3603, 0.2809], ["P", "2a", 0, 0.3742, 0.8278], ["P", "2a", 0, 0.4048, 0.112], ["P", "2b", 0.5, 0.2279, 0.9735], ["P", "2b", 0.5, 0.3808, 0.8267], ["P", "2b", 0.5, 0.4065, 0.1037], ["P", "4c", 0.2456, 0.4069, 0.5788], ["P", "4c", 0.2488, 0.255, 0.7336]], "relaxed_in": "r²SCAN+rVV10", "before_relaxation": {"source": "a calculated one from the Open Quantum Materials Database", "space_group": "Pmc2_1", "cell": {"a": 6.594, "b": 7.917, "c": 12.732}, "sites": [["Cs", "2a", 0, 0.0044, 0], ["Cs", "2b", 0.5, 0.1671, 0.3292], ["P", "2a", 0, 0.3621, 0.277], ["P", "2a", 0, 0.3749, 0.8228], ["P", "2a", 0, 0.4044, 0.1099], ["P", "2b", 0.5, 0.2334, 0.9655], ["P", "2b", 0.5, 0.3866, 0.821], ["P", "2b", 0.5, 0.4051, 0.0977], ["P", "4c", 0.2448, 0.4084, 0.5762], ["P", "4c", 0.2502, 0.2592, 0.729]]}}, "notes_on_the_results": {"notes": ["DFT reaches this structure both by itself and after a learned potential has taken the relaxation's first steps. No distortion of lower symmetry was looked for, except any that an order of spins or orbitals brings, so the crystal may be unstable against one.", "Learned potentials relaxed some other structures of this formula and put them higher, and DFT didn't calculate them, so one may still be lower.", "No moments survive from a start with parallel spins.", "The band gap is direct, at the zone-boundary point k = (0.5, 0, 0). The valence bands are as high at a point near k = (0.37, 0, 0), to within 0.01 eV. Here k is in the reciprocal axes of the conventional cell."]}, "run_times": {"relaxation_and_ground_state": ["The learned potential PET-MAD, first guess at the structure, which DFT may not use (24 atoms): 18 s on 4 vCPUs (Intel Xeon).", "r²SCAN+rVV10 single point, 3 runs (24 atoms): from 63 s to 2.0 min (both of those: 18 k-points, spin-polarised) on 4 vCPUs, summing to 4.1 min.", "r²SCAN+rVV10 relaxation, 2 runs (24 atoms, 6 steps): 22 s (12 k-points) and 48 s (18 k-points) on 4 vCPUs (Intel Xeon 6975P-C).", "r²SCAN+rVV10 single point with band energies, 2 runs (24 atoms, 18 k-points): 15 s (bands at 13 k-points) and 58 s (bands at 38 k-points) on 4 vCPUs.", "Together these used 27 vCPU-minutes."]}}